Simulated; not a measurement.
{"formula": "Sr5Ge2N6", "space_group": "C2/c", "property": "self-trapping of a carrier as a small polaron", "of": {"carrier": "electron"}, "method": {"name": "r²SCAN supercell at one k-point, searched from several distortions in PBEsol, with the carrier's self-interaction avoided by taking its energy from an orbital of the distorted, neutral cell and its forces from a run with a twentieth of it", "program": "VASP 6.6.1, with our DFT code for the permittivities", "known_error": "In 34 cases in oxides and halides, of which only three were free holes, it agreed with measurement on whether a carrier traps itself."}, "notes": ["A starting distortion around a single atom was calculated for Sr, and for no other element.", "Only a few of the crystal's bonds and sites were distorted, so a trap elsewhere isn't ruled out.", "The remaining notes are on the crystal's structure and ground state.", "The gap in r²SCAN is typically 20 to 30% too narrow, by our tests."], "values": {"trapping_energy_eV": 0.0}, "structure": {"cell": {"a": 10.381, "b": 6.556, "c": 13.561, "beta": 100.17}, "sites": [["Sr", "4e", 0, 0.1215, 0.25], ["Sr", "8f", 0.0581, 0.2344, 0.9968], ["Sr", "8f", 0.1553, 0.4122, 0.7155], ["Ge", "8f", 0.223, 0.3746, 0.4239], ["N", "8f", 0.0564, 0.4613, 0.373], ["N", "8f", 0.1484, 0.0435, 0.6483], ["N", "8f", 0.2169, 0.0744, 0.4364]], "relaxed_in": "r²SCAN", "starting_structure": "a calculated one from the Materials Project"}, "ground_state": {"method": "r²SCAN", "program": "our DFT code", "energy_above_hull_meV_per_atom": 0, "magnetic_order": "none"}, "notes_on_the_results": {"notes": ["The supercell has 78 atoms, and its images lie 10.4 Å apart. In that cell, at one mean-value k-point, away from Γ, VASP relaxed four starting distortions with PBEsol, in which none bound the electron, and then the likeliest of them with r²SCAN. In r²SCAN, at that k-point, the undistorted cell's lowest empty orbital is 49% on N, 42% on Sr and 10% on Ge, counting only what lies within spheres about the atoms, which would miss much of it if it is s-like.", "No self-trapped electron was found. From the likeliest starting structure it spread too far to count as localised in both functionals, even when the forces that it exerts on the atoms were artificially increased. So the trapping energy is given as 0. A large polaron, wider than the cell, isn't ruled out."]}, "run_times": {"this_property": ["Our DFT code, r²SCAN single point (26 atoms, 24 k-points): 23 s on 4 vCPUs (AMD EPYC).", "Our DFT code, r²SCAN DFPT Γ-point phonons, permittivity and Born charges with their ground state (26 atoms, 32 k-points, further k-points of its own for the field's response): 2.4 min on 16 vCPUs (AMD EPYC).", "Our DFT code, r²SCAN DFPT Γ-point phonons with their ground state (26 atoms, 147 k-points): 4.1 min on 16 vCPUs (AMD EPYC).", "pydefect, finite-size charge corrections: 4 s on 4 vCPUs (AMD EPYC)."]}}